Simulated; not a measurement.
{"formula": "TiCoIr2", "space_group": "P4/mmm", "property": "Bader charges", "method": {"name": "r²SCAN, with Bader's analysis of the density", "program": "our DFT code", "known_error": "In our tests on over 100 crystals, our DFT code's and VASP's mean charges of an element differed by 0.01 e in the median, and by about 0.3 e at most, in perchlorates, where our DFT code's match a calculation with all the electrons."}, "notes": ["A Bader charge is not an oxidation state: in a salt it's usually smaller, and in an alloy it also counts how the atoms share the space.", "Our own script averages the atoms' charges, and gives any maximum of the density on a bond between two like atoms of a non-metal or metalloid to those atoms.", "Electrons between the atoms, as in an electride, count as an atom's unless the density has a maximum there.", "The values leave out spin–orbit coupling.", "The remaining notes are on the crystal's structure and ground state.", "r²SCAN puts the magnetic metals Cr, Fe and Co too low in energy beside many of their compounds, so one that has been made can seem unstable, most of all where that element is among its competing phases.", "r²SCAN can give a metal moments that are too large, or that the real one lacks, and can choose the wrong order."], "values": {"mean_charges_e": {"Ti": 1.59, "Co": 0.2, "Ir": -0.9}, "mean_basin_volumes_Å3": {"Ti": 8.4, "Co": 10.7, "Ir": 17.5}}, "structure": {"cell": {"a": 3.857, "c": 3.638}, "sites": [["Ti", "1a", 0, 0, 0], ["Co", "1c", 0.5, 0.5, 0], ["Ir", "2e", 0, 0.5, 0.5]], "relaxed_in": "r²SCAN", "starting_structure": "a calculated one from the Alexandria database"}, "ground_state": {"method": "r²SCAN", "program": "our DFT code", "energy_above_hull_meV_per_atom": 38, "magnetic_order": "antiferromagnetic"}, "run_times": {"this_property": ["Our DFT code, r²SCAN single point with Bader charges (8 atoms, 784 k-points, spin-polarised): 41 s on 4 vCPUs (AMD EPYC)."]}}